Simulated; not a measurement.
{"material": "amorphous SiO₂/largely crystalline HfO₂ with an oxide layer of 75% Ga and 25% Eu", "family": "dipole layers between amorphous silica and largely crystalline hafnia", "design": {"dopant": "Eu", "codopant": "Ga", "share": 75}, "added_cations_1e14_per_cm2": {"Eu": 1.81, "Ga": 5.44}, "method": "Learned potentials made this structure. NEP89 quenched the two films, and PET-MAD relaxed them, and then, with every mass set to 25 u, melted the middle of the stack at 5000 K, held it at 3200 K for 4.5 ps, cooled it to 1400 K in 9 ps and then to 100 K, and relaxed it. r²SCAN in VASP at 420 eV (PAW, Γ point, dipole correction) then relaxed it for up to 12 steps, towards 0.12 eV/Å. Atoms tagged 0 stayed where the potentials put them, and those tagged 2 moved as one body. A threshold shift is the vacuum step of a blank, which is the same stack with a layer of HfO₂, less this stack's. The learned potential is poor for open 4f shells, so it melted Y in place of Eu, and only the DFT relaxation tells the two apart. There Eu is trivalent, with its 4f electrons held in the core, so their levels are left out of the gap. Our DFT code has no PAW file of Eu, Gd or Yb with 4f in the core, so VASP calculated these cells. The undoped ones are our DFT code's.", "check_against_measurements": "This method missed its check: for six elements, differences between mean shifts were 0.32 V off, where 0.25 was allowed and predicting no change gives 0.44. That supports a large change's direction, and not its size. The other quantities are unchecked. No measured shift was compared for Eu. No measured shift was compared for Ga.", "limits": "There is no silicon channel, gate metal or fixed charge, and the layer was put at the interface by hand. The potentials have no explicit long-range electrostatics. PET-MAD's energies favour large dipoles more than r²SCAN's do, so it probably exaggerates differences between layers. The slab's free faces can set its gap. The melt's height is fixed by an assumed volume for each oxide, which the added thickness mostly repeats.", "note": "This is one small glass. Its step scatters from glass to glass by 0.6 to 1.2 V, depending on the layer, so only the mean of many is a prediction. A state's shares are of its weight inside VASP's PAW spheres, and another division would give other shares.", "zero_of_the_shifts": "The blank only adds HfO₂ to HfO₂, which should shift nothing, yet its vacuum step lies 0.26 ± 0.05 V from that of the stack with no layer, for an unknown cause. So the zero of these shifts is unsure by about that much, and those from the blank were mostly more negative than the measured ones. This layer's mean shift is negative from the blank and positive from the stack with no layer, so the calculation doesn't show which way it moves a threshold.", "threshold_shift_of_all_cells_V": {"mean": -0.096, "standard_error": 0.076, "cells": 128, "mean_from_the_stack_with_no_layer": 0.169}, "r2SCAN": {"vacuum_step_hafnia_less_silica_eV": -1.137, "slab_gap_eV": 4.133, "highest_filled_state_shares": {"O": 0.93, "Si": 0.0, "Hf": 0.07, "Ga": 0.0, "Eu": 0.0}, "lowest_empty_state_shares": {"O": 0.39, "Si": 0.03, "Hf": 0.19, "Ga": 0.2, "Eu": 0.19}, "threshold_shift_V": -0.092, "largest_force_left_eV_per_angstrom": 0.624, "dopants": {"Eu": {"effective_coordination_number": 4.41, "oxygen_bond_angstrom": 2.271, "share_of_its_oxygens_on_Si": 0.12, "share_of_its_oxygens_on_Hf": 0.62}, "Ga": {"effective_coordination_number": 4.12, "oxygen_bond_angstrom": 1.855, "share_of_its_oxygens_on_Si": 0.15, "share_of_its_oxygens_on_Hf": 0.75}}, "Si_O_Si_bridges": 44, "oxygens_on_one_Si": 8, "O_O_bonds": 0}, "structure_from_the_learned_potentials": {"cell_angstrom": [10.5, 10.5, 29.0], "elements": "O Si O O Si Si O O O O O Si O Si O Si O O Si O O O O Si Si O Si O Si O Si O O O Si Si O O Si O O O Si O Si O Si Si Si O O O Si Si O O O Si O O O O O O O Si O O O O O O O O O Hf Hf O O O O O O O O Hf O O O O O O O Hf O O O O O O Hf Hf O O O O Hf O Hf Hf O O O Hf Hf O O O O Hf O O O Hf O Hf O O O Hf Hf Hf O Hf O Hf O Hf Hf Hf Hf O O Hf O Ga O O O Ga O Ga O O O O O O Ga O Ga Eu Ga Eu", "tags": "10000011001001100010110110111100101010111001000100110000111000100000101021221112222212211222121221111221111112211112122111212222222222111122111111111111111111111111", "positions_angstrom": [[8.373, 9.449, 9.792], [5.124, 1.172, 6.368], [5.323, 3.706, 8.706], [8.865, 1.651, 6.071], [7.66, 2.62, 6.59], [10.136, 1.412, 7.041], [10.461, 1.56, 10.713], [3.702, 0.448, 10.398], [8.237, 4.099, 6.338], [4.528, 6.225, 8.712], [5.513, 9.577, 14.782], [8.641, 9.618, 8.198], [7.549, 8.554, 5.346], [3.295, 1.047, 11.825], [2.471, 2.428, 11.642], [0.167, 6.698, 8.732], [8.772, 8.165, 7.496], [3.753, 8.69, 9.173], [2.822, 9.938, 9.508], [9.89, 0.076, 7.92], [2.128, 4.986, 12.31], [4.591, 1.267, 12.705], [0.75, 8.021, 7.936], [9.932, 7.092, 11.777], [1.083, 9.464, 11.864], [2.434, 0.303, 8.232], [7.362, 8.685, 10.838], [8.414, 7.741, 11.802], [2.133, 3.921, 11.089], [3.281, 4.337, 10.057], [5.025, 7.752, 8.757], [9.002, 6.321, 5.528], [6.396, 1.964, 10.456], [10.246, 2.674, 8.07], [10.04, 1.273, 12.284], [6.013, 2.256, 8.903], [0.366, 1.888, 13.55], [3.163, 4.462, 7.309], [10.1, 2.865, 9.775], [0.536, 5.479, 15.02], [6.736, 9.48, 12.073], [3.552, 1.296, 5.988], [1.809, 5.321, 7.007], [10.184, 10.15, 12.357], [9.44, 5.14, 6.556], [1.423, 5.681, 8.56], [2.34, 0.419, 6.622], [9.594, 5.74, 14.288], [8.935, 7.883, 5.888], [7.305, 10.165, 7.474], [1.482, 9.423, 10.293], [8.501, 4.688, 14.731], [4.047, 4.688, 8.701], [1.264, 8.144, 6.387], [5.156, 1.198, 8.006], [0.493, 4.634, 6.286], [6.233, 7.942, 9.89], [7.548, 2.628, 11.429], [8.644, 3.331, 10.399], [9.471, 5.82, 8.034], [0.996, 1.225, 6.216], [10.416, 8.448, 5.483], [9.824, 5.756, 12.669], [2.024, 6.709, 6.14], [6.22, 2.295, 5.878], [6.49, 9.203, 6.425], [7.465, 2.416, 8.194], [5.609, 8.139, 7.281], [10.26, 6.933, 10.231], [2.268, 9.375, 6.1], [0.708, 3.918, 10.303], [5.518, 10.246, 5.691], [4.398, 5.129, 23.604], [2.423, 3.786, 18.917], [6.882, 10.378, 21.836], [8.357, 3.378, 23.223], [9.225, 6.884, 19.564], [8.355, 8.826, 19.242], [0.304, 8.57, 19.962], [1.633, 3.375, 21.837], [4.4, 8.627, 23.6], [6.88, 3.379, 21.84], [9.605, 3.387, 21.636], [4.401, 1.628, 23.6], [1.053, 8.588, 16.278], [5.768, 5.129, 22.13], [4.358, 10.38, 21.643], [0.478, 0.043, 18.171], [8.134, 8.938, 16.411], [1.633, 6.875, 21.839], [1.958, 1.623, 23.65], [9.652, 1.63, 23.589], [9.134, 7.286, 14.668], [0.519, 5.126, 22.122], [2.117, 2.15, 16.517], [7.212, 8.63, 23.651], [1.957, 5.123, 23.652], [7.53, 3.635, 18.188], [3.073, 4.918, 16.481], [5.889, 0.006, 17.804], [1.42, 1.897, 18.37], [0.522, 8.624, 22.12], [4.354, 6.88, 21.645], [5.352, 4.893, 19.906], [2.397, 6.844, 18.389], [8.307, 1.395, 18.901], [6.736, 1.887, 17.474], [0.126, 1.758, 20.047], [6.695, 8.549, 17.945], [0.523, 1.624, 22.119], [7.213, 1.627, 23.65], [8.444, 1.582, 12.359], [7.701, 2.098, 15.804], [9.521, 10.429, 19.552], [4.212, 3.199, 19.587], [1.958, 8.626, 23.651], [7.467, 6.69, 18.279], [6.882, 6.878, 21.841], [1.635, 10.376, 21.834], [6.915, 3.519, 14.605], [3.481, 6.843, 14.738], [8.312, 5.111, 20.077], [9.651, 5.131, 23.596], [9.191, 3.32, 19.47], [9.653, 8.627, 23.591], [8.358, 6.876, 23.224], [4.353, 3.384, 21.645], [9.605, 6.879, 21.635], [7.211, 5.128, 23.654], [3.103, 3.374, 23.229], [8.359, 10.377, 23.221], [5.77, 1.628, 22.129], [9.608, 10.379, 21.635], [3.105, 10.374, 23.227], [4.925, 2.962, 17.713], [2.334, 5.228, 14.243], [5.641, 8.776, 19.81], [1.334, 5.246, 18.105], [3.105, 6.874, 23.229], [5.771, 8.629, 22.128], [4.544, 10.408, 19.417], [5.649, 4.797, 15.427], [0.308, 5.342, 19.865], [1.481, 8.579, 18.26], [2.875, 3.307, 14.415], [4.752, 0.703, 14.383], [3.026, 1.385, 19.464], [2.996, 0.308, 14.933], [10.238, 6.901, 17.766], [6.824, 5.139, 18.938], [5.247, 2.15, 15.385], [3.804, 3.149, 16.16], [6.849, 3.501, 12.596], [3.223, 9.527, 18.045], [0.72, 7.948, 12.366], [5.193, 7.595, 16.87], [2.279, 10.382, 12.488], [5.568, 1.642, 19.98], [4.567, 6.06, 16.111], [0.012, 3.45, 17.988], [9.759, 8.012, 16.276], [7.445, 8.957, 14.022], [1.83, 1.74, 14.654], [3.519, 8.871, 15.795]]}, "structure_after_r2SCAN": {"cell_angstrom": [10.5, 10.5, 29.0], "elements": "O Si O O Si Si O O O O O Si O Si O Si O O Si O O O O Si Si O Si O Si O Si O O O Si Si O O Si O O O Si O Si O Si Si Si O O O Si Si O O O Si O O O O O O O Si O O O O O O O O O Hf Hf O O O O O O O O Hf O O O O O O O Hf O O O O O O Hf Hf O O O O Hf O Hf Hf O O O Hf Hf O O O O Hf O O O Hf O Hf O O O Hf Hf Hf O Hf O Hf O Hf Hf Hf Hf O O Hf O Ga O O O Ga O Ga O O O O O O Ga O Ga Eu Ga Eu", "tags": "10000011001001100010110110111100101010111001000100110000111000100000101021221112222212211222121221111221111112211112122111212222222222111122111111111111111111111111", "positions_angstrom": [[8.366, 9.453, 9.78], [5.124, 1.172, 6.368], [5.323, 3.706, 8.706], [8.865, 1.651, 6.071], [7.66, 2.62, 6.59], [10.136, 1.412, 7.041], [10.26, 1.53, 10.601], [3.633, 0.545, 10.407], [8.237, 4.099, 6.338], [4.528, 6.225, 8.712], [5.032, 10.35, 14.771], [8.641, 9.618, 8.198], [7.549, 8.554, 5.346], [3.214, 1.204, 11.811], [2.296, 2.554, 11.692], [0.167, 6.698, 8.732], [8.772, 8.165, 7.496], [3.753, 8.69, 9.173], [2.836, 9.96, 9.52], [9.89, 0.076, 7.92], [1.868, 5.312, 12.022], [4.541, 1.559, 12.614], [0.75, 8.021, 7.936], [9.927, 7.196, 11.759], [1.086, 9.573, 11.877], [2.434, 0.303, 8.232], [7.341, 8.644, 10.793], [8.39, 7.63, 11.596], [2.034, 4.056, 11.027], [3.295, 4.314, 10.065], [5.025, 7.752, 8.757], [9.002, 6.321, 5.528], [6.316, 1.979, 10.455], [10.246, 2.674, 8.07], [9.809, 1.309, 12.151], [6.013, 2.256, 8.903], [-0.095, 2.212, 13.344], [3.163, 4.462, 7.309], [10.0, 2.883, 9.727], [0.062, 6.17, 15.311], [6.649, 9.513, 11.922], [3.552, 1.296, 5.988], [1.809, 5.321, 7.007], [10.175, 10.243, 12.358], [9.44, 5.14, 6.556], [1.423, 5.681, 8.56], [2.34, 0.419, 6.622], [9.187, 6.329, 14.401], [8.935, 7.883, 5.888], [7.305, 10.165, 7.474], [1.486, 9.486, 10.314], [8.143, 5.194, 14.695], [4.047, 4.688, 8.701], [1.264, 8.144, 6.387], [5.156, 1.198, 8.006], [0.493, 4.634, 6.286], [6.241, 7.883, 9.847], [7.419, 2.699, 11.413], [8.574, 3.373, 10.436], [9.471, 5.82, 8.034], [0.996, 1.225, 6.216], [10.416, 8.448, 5.483], [9.937, 6.035, 12.921], [2.024, 6.709, 6.14], [6.22, 2.295, 5.878], [6.49, 9.203, 6.425], [7.465, 2.416, 8.194], [5.609, 8.139, 7.281], [10.387, 6.884, 10.27], [2.268, 9.375, 6.1], [0.633, 3.905, 10.208], [5.518, 10.246, 5.691], [3.57, 5.95, 23.201], [1.633, 4.613, 18.459], [6.054, 11.198, 21.433], [7.529, 4.199, 22.82], [8.405, 7.684, 19.193], [7.568, 9.658, 18.853], [-0.489, 9.393, 19.6], [0.804, 4.195, 21.434], [3.572, 9.447, 23.198], [6.051, 4.2, 21.438], [8.777, 4.207, 21.233], [3.572, 2.448, 23.198], [0.387, 9.407, 15.915], [4.939, 5.95, 21.728], [3.53, 11.201, 21.241], [-0.296, 0.837, 17.807], [7.489, 9.702, 16.096], [0.804, 7.695, 21.437], [1.13, 2.443, 23.248], [8.824, 2.451, 23.186], [8.67, 7.859, 14.436], [-0.309, 5.946, 21.72], [1.478, 2.922, 16.252], [6.384, 9.45, 23.249], [1.129, 5.943, 23.25], [6.841, 4.493, 17.716], [2.572, 5.736, 16.066], [5.106, 0.829, 17.461], [0.626, 2.706, 18.02], [-0.306, 9.445, 21.717], [3.526, 7.701, 21.242], [4.548, 5.697, 19.52], [1.594, 7.619, 17.933], [7.517, 2.232, 18.606], [6.012, 2.667, 17.24], [-0.667, 2.583, 19.662], [5.912, 9.361, 17.582], [-0.306, 2.445, 21.717], [6.385, 2.448, 23.248], [8.162, 1.453, 12.276], [7.05, 2.579, 15.542], [8.741, 11.24, 19.168], [3.368, 4.03, 19.225], [1.13, 9.447, 23.248], [6.665, 7.523, 17.957], [6.053, 7.698, 21.438], [0.807, 11.196, 21.432], [6.483, 4.158, 14.426], [2.885, 7.51, 14.237], [7.467, 5.923, 19.73], [8.823, 5.951, 23.194], [8.47, 4.226, 19.087], [8.824, 9.447, 23.189], [7.53, 7.697, 22.821], [3.524, 4.204, 21.243], [8.777, 7.7, 21.232], [6.382, 5.948, 23.251], [2.275, 4.194, 22.827], [7.53, 11.197, 22.818], [4.942, 2.448, 21.726], [8.78, 11.199, 21.232], [2.277, 11.195, 22.824], [4.23, 3.793, 17.454], [1.673, 5.957, 13.884], [4.862, 9.596, 19.416], [0.53, 6.044, 17.567], [2.276, 7.695, 22.827], [4.942, 9.449, 21.726], [3.753, 11.231, 19.056], [5.304, 5.653, 14.935], [-0.588, 6.058, 19.396], [0.73, 9.367, 17.941], [2.228, 4.057, 14.168], [4.32, 1.484, 14.416], [2.242, 2.214, 19.095], [2.544, 1.13, 14.759], [9.482, 7.741, 17.458], [6.027, 5.925, 18.542], [4.668, 3.087, 15.172], [3.125, 3.949, 15.923], [6.789, 3.682, 12.513], [2.465, 10.284, 17.75], [0.717, 8.052, 12.383], [4.482, 8.32, 16.513], [2.297, 10.455, 12.521], [4.767, 2.467, 19.608], [4.079, 6.792, 15.58], [-0.753, 4.208, 17.564], [9.104, 8.81, 15.966], [6.965, 10.166, 13.911], [1.315, 2.452, 14.434], [2.772, 9.52, 15.433]]}, "run_times": ["melt and quench of 2 cells with the learned potential PET-MAD, 64 runs (164 atoms): 3,142 to 5,667 s each on 4 vCPUs (AMD EPYC).", "r²SCAN relaxation in VASP, 128 runs (164 atoms): 1,102 to 7,473 s each on 16 vCPUs (AMD EPYC, Intel Xeon).", "HSE06 single point in VASP, 4 runs (164 atoms): 1,458 to 1,995 s each on 16 vCPUs (AMD EPYC, Intel Xeon)."]}